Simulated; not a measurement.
{"formula": "IrAs3", "space_group": "Im-3", "property": "self-trapping of a carrier as a small polaron", "of": {"carrier": "hole"}, "method": {"name": "r²SCAN supercell at one k-point, searched from several distortions in PBEsol, with the carrier's self-interaction avoided by taking its energy from an orbital of the distorted, neutral cell and its forces from a run with a twentieth of it", "program": "VASP 6.6.1, with our DFT code for the permittivities", "known_error": "In 34 cases in oxides and halides, of which only three were free holes, it agreed with measurement on whether a carrier traps itself."}, "notes": ["The values leave out spin–orbit coupling."], "caution": "Some of these results are doubtful; see the notes after them.", "values": {"trapping_energy_eV": 0.0}, "structure": {"cell": {"a": 8.514}, "sites": [["Ir", "8c", 0.25, 0.25, 0.25], ["As", "24g", 0, 0.1451, 0.3479]], "relaxed_in": "r²SCAN", "starting_structure": "a measured one from the Crystallography Open Database"}, "ground_state": {"method": "r²SCAN", "program": "our DFT code", "energy_above_hull_meV_per_atom": 0, "magnetic_order": "none"}, "notes_on_the_results": {"notes": ["The supercell has 64 atoms, and its images lie 12.0 Å apart. In that cell, at one mean-value k-point, away from Γ, VASP relaxed six starting distortions with PBEsol, in which none bound the hole, and then the likeliest of them with r²SCAN. In r²SCAN, at that k-point, the undistorted cell's highest filled orbital is 58% on As and 42% on Ir, counting only what lies within spheres about the atoms.", "No self-trapped hole was found. From the likeliest starting structure it spread too far to count as localised in both functionals, even when the forces that it exerts on the atoms were artificially increased. So the trapping energy is given as 0. A large polaron, wider than the cell, isn't ruled out.", "A starting distortion around a single atom was calculated for As and Ir. Much of the valence-band top lies on Ir.", "The remaining notes are on the crystal's structure and ground state.", "In r²SCAN, a gap as narrow as this crystal's is often half the real one, or less."]}, "run_times": {"this_property": ["Our DFT code, r²SCAN single point (16 atoms, 3×3×3 k-mesh): 6 s on 4 vCPUs (AMD EPYC).", "Our DFT code, r²SCAN DFPT permittivity and Born charges with their ground state (16 atoms, 3×3×3 k-mesh): 4.1 min on 16 vCPUs (AMD EPYC).", "Our DFT code, r²SCAN DFPT Γ-point phonons with their ground state (16 atoms, 3×3×3 k-mesh): 8.6 min on 16 vCPUs (AMD EPYC)."]}}